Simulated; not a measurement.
{"formula": "Fe3Ni6Ga", "space_group": "P2_1/m", "property": "electric field gradients and quadrupole couplings", "method": {"name": "r²SCAN", "program": "our DFT code", "known_error": "In our tests on 74 crystals, none a known magnet or with a U, 83 quadrupole couplings lay typically 10% from the measured ones, but small ones can be far off, and in four salts with nearly degenerate d orbitals Fe's Mössbauer splittings were mostly 1.6 to 3 times too large."}, "notes": ["The gradients are for atoms at rest. Vzz is the tensor's principal value of largest size. A coupling is the size of eQVzz/h, for the isotope's tabulated quadrupole moment Q (Stone, IAEA, INDC(NDS)-0833, 2021). A site's number counts its element's sites in the structure's order.", "The gradients are those of the magnetic state, whose order, uneven filling of the orbitals or slight distortion can give a site a gradient or an asymmetry that the structure's symmetry forbids. Where it makes a site's atoms differ, the largest is given. An NQR line leaves out the hyperfine field of that order, which would split it.", "The remaining notes are on the crystal's structure and ground state.", "r²SCAN puts the magnetic metals Cr, Fe and Co too low in energy beside many of their compounds, so one that has been made can seem unstable, most of all where that element is among its competing phases.", "r²SCAN can give a metal moments that are too large, or that the real one lacks, and can choose the wrong order."], "caution": "Some of these results are doubtful; see the notes after them.", "values": {"sites": {"Fe1": {"Vzz_1e21_V_per_m2": 2.84, "asymmetry": 0.13}, "Fe2": {"Vzz_1e21_V_per_m2": -0.56, "asymmetry": 0.29}, "Fe3": {"Vzz_1e21_V_per_m2": 4.79, "asymmetry": 0.16}, "Ni1": {"Vzz_1e21_V_per_m2": 0.86, "asymmetry": 0.1, "isotope": "61Ni", "quadrupole_coupling_size_MHz": 3.36, "highest_NQR_line_MHz": 1.68}, "Ni2": {"Vzz_1e21_V_per_m2": -1.21, "asymmetry": 0.45, "isotope": "61Ni", "quadrupole_coupling_size_MHz": 4.76, "highest_NQR_line_MHz": 2.46}, "Ni3": {"Vzz_1e21_V_per_m2": 1.02, "asymmetry": 0.64, "isotope": "61Ni", "quadrupole_coupling_size_MHz": 3.99, "highest_NQR_line_MHz": 2.13}, "Ni4": {"Vzz_1e21_V_per_m2": -1.5, "asymmetry": 0.7, "isotope": "61Ni", "quadrupole_coupling_size_MHz": 5.86, "highest_NQR_line_MHz": 3.16}, "Ni5": {"Vzz_1e21_V_per_m2": 1.3, "asymmetry": 0.78, "isotope": "61Ni", "quadrupole_coupling_size_MHz": 5.08, "highest_NQR_line_MHz": 2.79}, "Ni6": {"Vzz_1e21_V_per_m2": -0.63, "asymmetry": 0.02, "isotope": "61Ni", "quadrupole_coupling_size_MHz": 2.45, "highest_NQR_line_MHz": 1.23}, "Ga": {"Vzz_1e21_V_per_m2": 2.24, "asymmetry": 0.82, "Vzz_axis": "at 52° to its shortest bond (to Ni)", "isotope": "69Ga", "quadrupole_coupling_size_MHz": 9.26, "highest_NQR_line_MHz": 5.12}}}, "structure": {"cell": {"a": 7.857, "b": 3.57, "c": 7.989, "beta": 91.13}, "sites": [["Fe", "2e", 0.0545, 0.25, 0.401], ["Fe", "2e", 0.2491, 0.25, -0.0002], ["Fe", "2e", 0.8481, 0.25, 0.7943], ["Ni", "2e", 0.1446, 0.25, 0.7032], ["Ni", "2e", 0.3566, 0.25, 0.3016], ["Ni", "2e", 0.5507, 0.25, 0.9028], ["Ni", "2e", 0.6571, 0.25, 0.1884], ["Ni", "2e", 0.747, 0.25, 0.4936], ["Ni", "2e", 0.9513, 0.25, 0.0997], ["Ga", "2e", 0.4421, 0.25, 0.6152]], "relaxed_in": "r²SCAN", "starting_structure": "a calculated one from the Alexandria database"}, "ground_state": {"method": "r²SCAN", "program": "our DFT code", "energy_above_hull_meV_per_atom": 27, "magnetic_order": "ferromagnetic"}, "notes_on_the_results": {"notes": ["By Löwdin's projections, Ga's p orbital along the axis of Vzz holds 0.88 electrons, and the two across it 0.94 each on average. These counts move charge from anions to cations, so they compare only between sites with like neighbours, and to about 0.03 electron. In our tests an imbalance of under 0.2 electron followed the gradient poorly.", "The gradient at Ni1, Ni2, Ni3, Ni4, Ni5 and Ni6 is less sure than the known error says. In our repeats of gradients over 0.3 × 10²¹ V/m² that passed our other checks, our DFT code's and VASP's sizes differed by over a quarter at 17 of 48 sites of Ni and 12 of 44 of Ir, against 4% of all others.", "At Fe1, Fe2, Fe3, Ni1, Ni2, Ni3, Ni4, Ni5 and Ni6, a coarser mesh of k-points may change the gradient by up to a quarter, or by 0.04 × 10²¹ V/m² where it is small.", "Where the asymmetry is near 1, Vzz's sign and axis say little."]}, "run_times": {"this_property": ["Our DFT code, r²SCAN single point with electric field gradients, 2 runs (20 atoms, spin-polarised): 4.8 min (400 k-points) and 7.9 min (840 k-points) on 16 vCPUs (Intel Xeon).", "Our DFT code, r²SCAN single point (20 atoms, 400 k-points, spin-polarised): 5.9 min on 16 vCPUs (Intel Xeon).", "Together these used 5.0 vCPU-hours."]}}